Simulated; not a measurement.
{"material": "amorphous Ca₂Y₂O₅ on GaN", "family": "amorphous insulators on GaN and silicon carbide", "design": {"channel": "GaN", "host": "Y", "guest": "Ca", "share": 0.5, "nitrogen": 0}, "what": "one periodic stack of amorphous Ca₂Y₂O₅ and GaN(0001), with two interfaces", "formula": "Ca24Ga120Y24H18N120O69", "method": "Quenched from the melt with the learned potential PET-MAD, and partly relaxed in r²SCAN with the channel's inner planes held. The barriers use this stack's line-up, HSE06 edges for the channel, and dielectric-dependent PBE0 edges for the vibrating glass. The channel is two mirrored halves, whose backs are capped with hydrogen and face each other across a gap.", "check_against_measurements": {"summary": "Barriers for holes were compared with 18 photoemission values from three groups, mostly of simple oxides on GaN. A change of insulator within one group's values was 0.63 eV off, against 1.03 eV for predicting no change, but among the metal oxides alone it was hardly better than predicting no change. Barriers for electrons failed the same check (1.6 eV off, no better than no change), and oxynitrides, the interface's own dipole and the other properties are unchecked.", "properties": {"barrier for holes": {"bar": "missed, with an error in a change of 0.63 eV, where 0.5 was allowed and predicting no change gives 1.03", "least_change_taken_as_resolved": "0.65 eV"}}, "failed": {"barrier for electrons": "an error in a change of 1.63 eV, against a bar of 0.50 and 1.60 for predicting no change"}}, "known_limit": "Against 12 measured cases on GaN and SiC, ten of this method's conduction edges were within about 0.8 eV, as often high as low. MgO's was about 3 eV too low, and that of an oxide of Al and Ti 1.5 eV too high. So a change in the barrier for electrons between insulators was no better than predicting none.", "caveats": ["By our own rule, a cell is partly crystallised if its cations' strongest Bragg peak is over half a perfect crystal's. Glassy ones have 0.15 to 0.4 of it, and some lie between.", "The hybrid's gaps of these glasses can miss those of real films by about 2 eV either way. Silica's is 9.9 eV against a measured 8.9 (Afanas'ev and Stesmans, 2000), and MgO's barriers on GaN are 2.3 eV for holes and 0.1 for electrons, against a measured 1.2 and 2.8 (Supardan and colleagues, 2019)."], "quench_ps": 13.8, "partly_crystallised": false, "strongest_bragg_peak_of_the_cations": 0.274, "barriers_ev": {"electrons": 1.658, "holes": 0.516}, "r2scan_gap_at_one_k_point_ev": 2.075, "largest_force_left_ev_angstrom": 0.079, "structure_from_learned_potential": {"lattice_angstrom": [[9.567, 5.524, 0.0], [-9.567, 5.524, 0.0], [0.0, 0.0, 48.682]], "sites_fractional": [["Ga", 0.9968, 0.4984, 0.5777], ["Ga", 0.1625, 0.8191, 0.5767], ["Ga", 0.0119, 0.0047, 0.5752], ["Ga", 0.1618, 0.3366, 0.5784], ["Ga", 0.3459, 0.6698, 0.5764], ["Ga", 0.33, 0.1737, 0.5763], ["Ga", 0.4951, 0.4949, 0.5687], ["Ga", 0.6648, 0.8365, 0.5691], ["Ga", 0.4941, 0.0112, 0.5787], ["Ga", 0.6736, 0.3459, 0.579], ["Ga", 0.8281, 0.6774, 0.5771], ["Ga", 0.8257, 0.1578, 0.5778], ["N", 0.1714, 0.6581, 0.5632], ["N", 0.3236, 0.9993, 0.5641], ["N", 0.1676, 0.1769, 0.5621], ["N", 0.3304, 0.4977, 0.5623], ["N", 0.502, 0.8456, 0.5631], ["N", 0.5044, 0.3337, 0.5623], ["N", 0.6594, 0.6664, 0.5616], ["N", 0.8373, 0.9976, 0.5628], ["N", 0.6659, 0.1728, 0.5648], ["N", 0.8365, 0.5117, 0.564], ["N", 0.0009, 0.8316, 0.563], ["N", 0.9913, 0.3284, 0.5642], ["Ga", 0.1663, 0.6651, 0.5232], ["Ga", 0.3317, 0.9995, 0.5237], ["Ga", 0.1674, 0.1688, 0.5228], ["Ga", 0.3302, 0.4988, 0.5221], ["Ga", 0.4979, 0.8352, 0.5224], ["Ga", 0.5009, 0.331, 0.5221], ["Ga", 0.6677, 0.6666, 0.521], ["Ga", 0.8362, 0.0023, 0.5222], ["Ga", 0.6667, 0.1676, 0.5242], ["Ga", 0.834, 0.5012, 0.5238], ["Ga", 0.0006, 0.8329, 0.5231], ["Ga", 0.9989, 0.3328, 0.5239], ["N", 0.0, 0.5, 0.5098], ["N", 0.1667, 0.8333, 0.5098], ["N", 0.0, 0.0, 0.5098], ["N", 0.1667, 0.3333, 0.5098], ["N", 0.3333, 0.6667, 0.5098], ["N", 0.3333, 0.1667, 0.5098], ["N", 0.5, 0.5, 0.5098], ["N", 0.6667, 0.8333, 0.5098], ["N", 0.5, 0.0, 0.5098], ["N", 0.6667, 0.3333, 0.5098], ["N", 0.8333, 0.6667, 0.5098], ["N", 0.8333, 0.1667, 0.5098], ["Ga", 0.0, 0.5, 0.4696], ["Ga", 0.1667, 0.8333, 0.4696], ["Ga", 0.0, 0.0, 0.4696], ["Ga", 0.1667, 0.3333, 0.4696], ["Ga", 0.3333, 0.6667, 0.4696], ["Ga", 0.3333, 0.1667, 0.4696], ["Ga", 0.5, 0.5, 0.4696], ["Ga", 0.6667, 0.8333, 0.4696], ["Ga", 0.5, 0.0, 0.4696], ["Ga", 0.6667, 0.3333, 0.4696], ["Ga", 0.8333, 0.6667, 0.4696], ["Ga", 0.8333, 0.1667, 0.4696], ["N", 0.1667, 0.6667, 0.4565], ["N", 0.3333, 1.0, 0.4565], ["N", 0.1667, 0.1667, 0.4565], ["N", 0.3333, 0.5, 0.4565], ["N", 0.5, 0.8333, 0.4565], ["N", 0.5, 0.3333, 0.4565], ["N", 0.6667, 0.6667, 0.4565], ["N", 0.8333, 1.0, 0.4565], ["N", 0.6667, 0.1667, 0.4565], ["N", 0.8333, 0.5, 0.4565], ["N", 0.0, 0.8333, 0.4565], ["N", 1.0, 0.3333, 0.4565], ["Ga", 0.1667, 0.6667, 0.4163], ["Ga", 0.3333, 1.0, 0.4163], ["Ga", 0.1667, 0.1667, 0.4163], ["Ga", 0.3333, 0.5, 0.4163], ["Ga", 0.5, 0.8333, 0.4163], ["Ga", 0.5, 0.3333, 0.4163], ["Ga", 0.6667, 0.6667, 0.4163], ["Ga", 0.8333, 1.0, 0.4163], ["Ga", 0.6667, 0.1667, 0.4163], ["Ga", 0.8333, 0.5, 0.4163], ["Ga", 0.0, 0.8333, 0.4163], ["Ga", 1.0, 0.3333, 0.4163], ["N", 0.0, 0.5, 0.4031], ["N", 0.1667, 0.8333, 0.4031], ["N", 0.0, 0.0, 0.4031], ["N", 0.1667, 0.3333, 0.4031], ["N", 0.3333, 0.6667, 0.4031], ["N", 0.3333, 0.1667, 0.4031], ["N", 0.5, 0.5, 0.4031], ["N", 0.6667, 0.8333, 0.4031], ["N", 0.5, 0.0, 0.4031], ["N", 0.6667, 0.3333, 0.4031], ["N", 0.8333, 0.6667, 0.4031], ["N", 0.8333, 0.1667, 0.4031], ["Ga", 0.0, 0.5, 0.3629], ["Ga", 0.1667, 0.8333, 0.3629], ["Ga", 0.0, 0.0, 0.3629], ["Ga", 0.1667, 0.3333, 0.3629], ["Ga", 0.3333, 0.6667, 0.3629], ["Ga", 0.3333, 0.1667, 0.3629], ["Ga", 0.5, 0.5, 0.3629], ["Ga", 0.6667, 0.8333, 0.3629], ["Ga", 0.5, 0.0, 0.3629], ["Ga", 0.6667, 0.3333, 0.3629], ["Ga", 0.8333, 0.6667, 0.3629], ["Ga", 0.8333, 0.1667, 0.3629], ["N", 0.1667, 0.6667, 0.3498], ["N", 0.3333, 1.0, 0.3498], ["N", 0.1667, 0.1667, 0.3498], ["N", 0.3333, 0.5, 0.3498], ["N", 0.5, 0.8333, 0.3498], ["N", 0.5, 0.3333, 0.3498], ["N", 0.6667, 0.6667, 0.3498], ["N", 0.8333, 1.0, 0.3498], ["N", 0.6667, 0.1667, 0.3498], ["N", 0.8333, 0.5, 0.3498], ["N", 0.0, 0.8333, 0.3498], ["N", 1.0, 0.3333, 0.3498], ["H", 0.3333, 1.0, 0.3288], ["H", 0.1667, 0.1667, 0.3288], ["H", 0.3333, 0.5, 0.3288], ["H", 0.5, 0.8333, 0.3288], ["H", 0.6667, 0.6667, 0.3288], ["H", 0.6667, 0.1667, 0.3288], ["H", 0.8333, 0.5, 0.3288], ["H", 0.0, 0.8333, 0.3288], ["H", 1.0, 0.3333, 0.3288], ["Ga", 0.9996, 0.5028, 0.0013], ["Ga", 0.1682, 0.8311, 0.0096], ["Ga", 0.9996, 1.0, 0.0075], ["Ga", 0.1619, 0.3326, 0.9962], ["Ga", 0.3359, 0.6706, 0.9994], ["Ga", 0.334, 0.1588, 0.9973], ["Ga", 0.502, 0.4934, 0.9957], ["Ga", 0.6641, 0.8262, 0.9983], ["Ga", 0.5124, 0.0039, 0.001], ["Ga", 0.6774, 0.3335, 0.9962], ["Ga", 0.835, 0.6649, 0.9981], ["Ga", 0.8328, 0.1601, 0.0014], ["N", 0.1689, 0.6652, 0.0151], ["N", 0.3377, 0.9978, 0.0135], ["N", 0.1697, 0.1679, 0.0116], ["N", 0.334, 0.4979, 0.0102], ["N", 0.5031, 0.8327, 0.0136], ["N", 0.5012, 0.3267, 0.0104], ["N", 0.6657, 0.6604, 0.0117], ["N", 0.8301, 0.9912, 0.0145], ["N", 0.6723, 0.1701, 0.0141], ["N", 0.8324, 0.5016, 0.0135], ["N", 0.0013, 0.8331, 0.0143], ["N", 0.0003, 0.3326, 0.013], ["Ga", 0.1671, 0.6636, 0.055], ["Ga", 0.337, 0.0029, 0.0543], ["Ga", 0.1698, 0.17, 0.0532], ["Ga", 0.3344, 0.4996, 0.0516], ["Ga", 0.5005, 0.833, 0.0532], ["Ga", 0.5018, 0.3338, 0.0514], ["Ga", 0.6656, 0.6652, 0.0521], ["Ga", 0.8302, 0.9985, 0.0545], ["Ga", 0.6677, 0.1687, 0.0535], ["Ga", 0.832, 0.4995, 0.053], ["Ga", 0.9974, 0.8312, 0.0553], ["Ga", 0.0005, 0.3329, 0.053], ["N", 0.0, 0.5, 0.0665], ["N", 0.1667, 0.8333, 0.0665], ["N", 0.0, 0.0, 0.0665], ["N", 0.1667, 0.3333, 0.0665], ["N", 0.3333, 0.6667, 0.0665], ["N", 0.3333, 0.1667, 0.0665], ["N", 0.5, 0.5, 0.0665], ["N", 0.6667, 0.8333, 0.0665], ["N", 0.5, 0.0, 0.0665], ["N", 0.6667, 0.3333, 0.0665], ["N", 0.8333, 0.6667, 0.0665], ["N", 0.8333, 0.1667, 0.0665], ["Ga", 0.0, 0.5, 0.1067], ["Ga", 0.1667, 0.8333, 0.1067], ["Ga", 0.0, 0.0, 0.1067], ["Ga", 0.1667, 0.3333, 0.1067], ["Ga", 0.3333, 0.6667, 0.1067], ["Ga", 0.3333, 0.1667, 0.1067], ["Ga", 0.5, 0.5, 0.1067], ["Ga", 0.6667, 0.8333, 0.1067], ["Ga", 0.5, 0.0, 0.1067], ["Ga", 0.6667, 0.3333, 0.1067], ["Ga", 0.8333, 0.6667, 0.1067], ["Ga", 0.8333, 0.1667, 0.1067], ["N", 0.1667, 0.6667, 0.1198], ["N", 0.3333, 1.0, 0.1198], ["N", 0.1667, 0.1667, 0.1198], ["N", 0.3333, 0.5, 0.1198], ["N", 0.5, 0.8333, 0.1198], ["N", 0.5, 0.3333, 0.1198], ["N", 0.6667, 0.6667, 0.1198], ["N", 0.8333, 1.0, 0.1198], ["N", 0.6667, 0.1667, 0.1198], ["N", 0.8333, 0.5, 0.1198], ["N", 0.0, 0.8333, 0.1198], ["N", 1.0, 0.3333, 0.1198], ["Ga", 0.1667, 0.6667, 0.16], ["Ga", 0.3333, 1.0, 0.16], ["Ga", 0.1667, 0.1667, 0.16], ["Ga", 0.3333, 0.5, 0.16], ["Ga", 0.5, 0.8333, 0.16], ["Ga", 0.5, 0.3333, 0.16], ["Ga", 0.6667, 0.6667, 0.16], ["Ga", 0.8333, 1.0, 0.16], ["Ga", 0.6667, 0.1667, 0.16], ["Ga", 0.8333, 0.5, 0.16], ["Ga", 0.0, 0.8333, 0.16], ["Ga", 1.0, 0.3333, 0.16], ["N", 0.0, 0.5, 0.1732], ["N", 0.1667, 0.8333, 0.1732], ["N", 0.0, 0.0, 0.1732], ["N", 0.1667, 0.3333, 0.1732], ["N", 0.3333, 0.6667, 0.1732], ["N", 0.3333, 0.1667, 0.1732], ["N", 0.5, 0.5, 0.1732], ["N", 0.6667, 0.8333, 0.1732], ["N", 0.5, 0.0, 0.1732], ["N", 0.6667, 0.3333, 0.1732], ["N", 0.8333, 0.6667, 0.1732], ["N", 0.8333, 0.1667, 0.1732], ["Ga", 0.0, 0.5, 0.2134], ["Ga", 0.1667, 0.8333, 0.2134], ["Ga", 0.0, 0.0, 0.2134], ["Ga", 0.1667, 0.3333, 0.2134], ["Ga", 0.3333, 0.6667, 0.2134], ["Ga", 0.3333, 0.1667, 0.2134], ["Ga", 0.5, 0.5, 0.2134], ["Ga", 0.6667, 0.8333, 0.2134], ["Ga", 0.5, 0.0, 0.2134], ["Ga", 0.6667, 0.3333, 0.2134], ["Ga", 0.8333, 0.6667, 0.2134], ["Ga", 0.8333, 0.1667, 0.2134], ["N", 0.1667, 0.6667, 0.2265], ["N", 0.3333, 1.0, 0.2265], ["N", 0.1667, 0.1667, 0.2265], ["N", 0.3333, 0.5, 0.2265], ["N", 0.5, 0.8333, 0.2265], ["N", 0.5, 0.3333, 0.2265], ["N", 0.6667, 0.6667, 0.2265], ["N", 0.8333, 1.0, 0.2265], ["N", 0.6667, 0.1667, 0.2265], ["N", 0.8333, 0.5, 0.2265], ["N", 0.0, 0.8333, 0.2265], ["N", 1.0, 0.3333, 0.2265], ["H", 0.3333, 1.0, 0.2475], ["H", 0.1667, 0.1667, 0.2475], ["H", 0.3333, 0.5, 0.2475], ["H", 0.5, 0.8333, 0.2475], ["H", 0.6667, 0.6667, 0.2475], ["H", 0.6667, 0.1667, 0.2475], ["H", 0.8333, 0.5, 0.2475], ["H", 0.0, 0.8333, 0.2475], ["H", 1.0, 0.3333, 0.2475], ["Y", 0.0785, 0.0868, 0.7489], ["O", 0.6827, 0.9739, 0.7317], ["O", 0.0769, 0.2863, 0.8623], ["O", 0.403, 0.6716, 0.612], ["Ca", 0.6476, 0.2723, 0.6971], ["Ca", 0.204, 0.6473, 0.816], ["O", 0.3974, 0.0382, 0.838], ["O", 0.5029, 0.4805, 0.9572], ["Y", 0.9091, 0.8232, 0.8764], ["O", 0.0871, 0.4769, 0.6689], ["O", 0.7343, 0.8793, 0.899], ["O", 0.4983, 0.0416, 0.6806], ["Y", 0.7965, 0.1732, 0.7601], ["O", 0.7816, 0.2152, 0.6709], ["Ca", 0.6012, 0.5848, 0.8119], ["O", 0.4813, 0.667, 0.7262], ["O", 0.0063, 0.142, 0.6602], ["O", 0.1513, 0.764, 0.6135], ["O", 0.3449, 0.224, 0.6121], ["Ca", 0.1557, 0.0535, 0.9275], ["O", 0.9154, 0.3806, 0.7822], ["O", 0.2603, 0.317, 0.7532], ["O", 0.043, 0.7186, 0.7934], ["O", 0.0307, 0.5075, 0.8426], ["Y", 0.1922, 0.9354, 0.8138], ["O", 0.1223, 0.0802, 0.8293], ["O", 0.0365, 0.0455, 0.8895], ["Ca", 0.5511, 0.2586, 0.8239], ["O", 0.1715, 0.5924, 0.7355], ["Ca", 0.464, 0.4288, 0.733], ["Y", 0.3342, 0.8789, 0.9449], ["O", 0.1396, 0.3288, 0.9586], ["O", 0.3528, 0.8965, 0.7299], ["O", 0.7607, 0.0579, 0.838], ["Y", 0.1367, 0.7714, 0.7503], ["O", 0.697, 0.8739, 0.6668], ["Y", 0.1519, 0.4983, 0.8768], ["Ca", 0.695, 0.6797, 0.9356], ["O", 0.3536, 0.5449, 0.8958], ["O", 0.5273, 0.0193, 0.9636], ["O", 0.8039, 0.1038, 0.6143], ["O", 0.4541, 0.9024, 0.9087], ["O", 0.159, 0.3717, 0.6155], ["Y", 0.2401, 0.281, 0.7987], ["Ca", 0.913, 0.6189, 0.8327], ["Ca", 0.8486, 0.0882, 0.6956], ["O", 0.7181, 0.4662, 0.8111], ["O", 0.0068, 0.1861, 0.7893], ["Ca", 0.3728, 0.689, 0.7647], ["O", 0.1009, 0.8241, 0.8558], ["O", 0.8255, 0.6474, 0.9029], ["O", 0.3007, 0.1283, 0.6638], ["O", 0.6404, 0.5663, 0.763], ["O", 0.3361, 0.1417, 0.8964], ["O", 0.0359, 0.4953, 0.9109], ["Ca", 0.3257, 0.5175, 0.9409], ["Y", 0.975, 0.6403, 0.9306], ["Y", 0.8858, 0.9274, 0.6394], ["Y", 0.9446, 0.2927, 0.6408], ["Ca", 0.2725, 0.532, 0.6978], ["O", 0.3729, 0.7203, 0.6691], ["Y", 0.2306, 0.2647, 0.646], ["O", 0.835, 0.1303, 0.965], ["O", 0.3243, 0.6973, 0.9627], ["Y", 0.4971, 0.8646, 0.704], ["O", 0.3704, 0.7763, 0.8505], ["O", 0.6861, 0.3928, 0.6155], ["Y", 0.8716, 0.0985, 0.8783], ["O", 0.9809, 0.4859, 0.6158], ["O", 0.0571, 0.02, 0.6113], ["Ca", 0.9052, 0.7419, 0.7], ["Ca", 0.6127, 0.0062, 0.6448], ["O", 0.2624, 0.5029, 0.7953], ["Y", 0.6738, 0.9922, 0.9357], ["Ca", 0.1049, 0.3969, 0.7603], ["Ca", 0.1994, 0.9603, 0.6327], ["O", 0.8107, 0.1797, 0.9106], ["O", 0.9344, 0.6283, 0.7338], ["Ca", 0.5071, 0.759, 0.8823], ["O", 0.982, 0.8145, 0.6577], ["O", 0.6569, 0.8216, 0.9612], ["Ca", 0.5093, 0.2807, 0.9377], ["O", 0.3344, 0.8517, 0.789], ["O", 0.7998, 0.7573, 0.8374], ["Y", 0.8086, 0.4934, 0.7684], ["O", 0.9756, 0.2072, 0.7313], ["O", 0.3177, 0.1124, 0.9607], ["O", 0.8045, 0.5184, 0.6784], ["O", 0.2448, 0.08, 0.7786], ["Y", 0.6817, 0.7845, 0.7542], ["O", 0.7076, 0.3377, 0.9591], ["O", 0.3769, 0.4457, 0.67], ["Y", 0.9384, 0.3295, 0.9433], ["Ca", 0.5063, 0.2205, 0.6378], ["Y", 0.2296, 0.2066, 0.8645], ["Ca", 0.9397, 0.2965, 0.8222], ["Y", 0.3077, 0.9265, 0.8772], ["O", 0.7927, 0.7136, 0.613], ["Ca", 0.9533, 0.4693, 0.7065], ["O", 0.4031, 0.3437, 0.8305], ["O", 0.4563, 0.2216, 0.7241], ["Y", 0.2119, 0.62, 0.6351], ["Y", 0.8673, 0.5872, 0.6368], ["Y", 0.5304, 0.9404, 0.8175], ["O", 0.8713, 0.7059, 0.9619], ["Ca", 0.8823, 0.9649, 0.8111], ["O", 0.1544, 0.8478, 0.9197], ["O", 0.0098, 0.5293, 0.9649], ["O", 0.1041, 0.9312, 0.7223], ["O", 0.587, 0.7977, 0.792], ["Ca", 0.519, 0.6525, 0.6501], ["O", 0.6143, 0.1289, 0.7909], ["O", 0.4717, 0.0296, 0.6153], ["Ca", 0.4379, 0.0761, 0.7615], ["O", 0.893, 0.9108, 0.766], ["O", 0.7635, 0.3197, 0.7357], ["Y", 0.3152, 0.0412, 0.7015]]}, "structure_after_r2scan": {"lattice_angstrom": [[9.567, 5.524, 0.0], [-9.567, 5.524, 0.0], [0.0, 0.0, 48.682]], "sites_fractional": [["Ga", 0.9967, 0.4991, 0.5779], ["Ga", 0.1653, 0.8214, 0.5771], ["Ga", 0.0125, 0.005, 0.5756], ["Ga", 0.1621, 0.3376, 0.5787], ["Ga", 0.3463, 0.6702, 0.5768], ["Ga", 0.331, 0.1756, 0.5768], ["Ga", 0.4954, 0.4947, 0.5702], ["Ga", 0.6652, 0.8361, 0.57], ["Ga", 0.4951, 0.0119, 0.5788], ["Ga", 0.6736, 0.3456, 0.5791], ["Ga", 0.8286, 0.6776, 0.5772], ["Ga", 0.8262, 0.1576, 0.578], ["N", 0.1717, 0.659, 0.5634], ["N", 0.3248, 0.0011, 0.5642], ["N", 0.1678, 0.1773, 0.5623], ["N", 0.3313, 0.4984, 0.5626], ["N", 0.5023, 0.8454, 0.5633], ["N", 0.5054, 0.3345, 0.5623], ["N", 0.6595, 0.6662, 0.5618], ["N", 0.8377, 0.9977, 0.5629], ["N", 0.6672, 0.1733, 0.5647], ["N", 0.8365, 0.5118, 0.5641], ["N", 0.0021, 0.8322, 0.5633], ["N", 0.9917, 0.3293, 0.5643], ["Ga", 0.1665, 0.665, 0.5235], ["Ga", 0.3316, 0.9999, 0.524], ["Ga", 0.1674, 0.169, 0.5231], ["Ga", 0.3307, 0.499, 0.5226], ["Ga", 0.4983, 0.8354, 0.5227], ["Ga", 0.5011, 0.3314, 0.5225], ["Ga", 0.6673, 0.6663, 0.5214], ["Ga", 0.8361, 0.0021, 0.5225], ["Ga", 0.6668, 0.168, 0.5243], ["Ga", 0.8339, 0.5012, 0.524], ["Ga", 0.0009, 0.833, 0.5234], ["Ga", 0.9989, 0.3329, 0.5241], ["N", 0.0, 0.5, 0.5098], ["N", 0.1667, 0.8333, 0.5098], ["N", 0.0, 0.0, 0.5098], ["N", 0.1667, 0.3333, 0.5098], ["N", 0.3333, 0.6667, 0.5098], ["N", 0.3333, 0.1667, 0.5098], ["N", 0.5, 0.5, 0.5098], ["N", 0.6667, 0.8333, 0.5098], ["N", 0.5, 0.0, 0.5098], ["N", 0.6667, 0.3333, 0.5098], ["N", 0.8333, 0.6667, 0.5098], ["N", 0.8333, 0.1667, 0.5098], ["Ga", 0.0, 0.5, 0.4696], ["Ga", 0.1667, 0.8333, 0.4696], ["Ga", 0.0, 0.0, 0.4696], ["Ga", 0.1667, 0.3333, 0.4696], ["Ga", 0.3333, 0.6667, 0.4696], ["Ga", 0.3333, 0.1667, 0.4696], ["Ga", 0.5, 0.5, 0.4696], ["Ga", 0.6667, 0.8333, 0.4696], ["Ga", 0.5, 0.0, 0.4696], ["Ga", 0.6667, 0.3333, 0.4696], ["Ga", 0.8333, 0.6667, 0.4696], ["Ga", 0.8333, 0.1667, 0.4696], ["N", 0.1667, 0.6667, 0.4565], ["N", 0.3333, 1.0, 0.4565], ["N", 0.1667, 0.1667, 0.4565], ["N", 0.3333, 0.5, 0.4565], ["N", 0.5, 0.8333, 0.4565], ["N", 0.5, 0.3333, 0.4565], ["N", 0.6667, 0.6667, 0.4565], ["N", 0.8333, 1.0, 0.4565], ["N", 0.6667, 0.1667, 0.4565], ["N", 0.8333, 0.5, 0.4565], ["N", 0.0, 0.8333, 0.4565], ["N", 1.0, 0.3333, 0.4565], ["Ga", 0.1667, 0.6667, 0.4163], ["Ga", 0.3333, 1.0, 0.4163], ["Ga", 0.1667, 0.1667, 0.4163], ["Ga", 0.3333, 0.5, 0.4163], ["Ga", 0.5, 0.8333, 0.4163], ["Ga", 0.5, 0.3333, 0.4163], ["Ga", 0.6667, 0.6667, 0.4163], ["Ga", 0.8333, 1.0, 0.4163], ["Ga", 0.6667, 0.1667, 0.4163], ["Ga", 0.8333, 0.5, 0.4163], ["Ga", 0.0, 0.8333, 0.4163], ["Ga", 1.0, 0.3333, 0.4163], ["N", 0.0, 0.5, 0.4031], ["N", 0.1667, 0.8333, 0.4031], ["N", 0.0, 0.0, 0.4031], ["N", 0.1667, 0.3333, 0.4031], ["N", 0.3333, 0.6667, 0.4031], ["N", 0.3333, 0.1667, 0.4031], ["N", 0.5, 0.5, 0.4031], ["N", 0.6667, 0.8333, 0.4031], ["N", 0.5, 0.0, 0.4031], ["N", 0.6667, 0.3333, 0.4031], ["N", 0.8333, 0.6667, 0.4031], ["N", 0.8333, 0.1667, 0.4031], ["Ga", 0.0, 0.5, 0.3629], ["Ga", 0.1667, 0.8333, 0.3629], ["Ga", 0.0, 0.0, 0.3629], ["Ga", 0.1667, 0.3333, 0.3629], ["Ga", 0.3333, 0.6667, 0.3629], ["Ga", 0.3333, 0.1667, 0.3629], ["Ga", 0.5, 0.5, 0.3629], ["Ga", 0.6667, 0.8333, 0.3629], ["Ga", 0.5, 0.0, 0.3629], ["Ga", 0.6667, 0.3333, 0.3629], ["Ga", 0.8333, 0.6667, 0.3629], ["Ga", 0.8333, 0.1667, 0.3629], ["N", 0.1667, 0.6667, 0.3498], ["N", 0.3333, 1.0, 0.3498], ["N", 0.1667, 0.1667, 0.3498], ["N", 0.3333, 0.5, 0.3498], ["N", 0.5, 0.8333, 0.3498], ["N", 0.5, 0.3333, 0.3498], ["N", 0.6667, 0.6667, 0.3498], ["N", 0.8333, 1.0, 0.3498], ["N", 0.6667, 0.1667, 0.3498], ["N", 0.8333, 0.5, 0.3498], ["N", 0.0, 0.8333, 0.3498], ["N", 1.0, 0.3333, 0.3498], ["H", 0.3333, 1.0, 0.3288], ["H", 0.1667, 0.1667, 0.3288], ["H", 0.3333, 0.5, 0.3288], ["H", 0.5, 0.8333, 0.3288], ["H", 0.6667, 0.6667, 0.3288], ["H", 0.6667, 0.1667, 0.3288], ["H", 0.8333, 0.5, 0.3288], ["H", 0.0, 0.8333, 0.3288], ["H", 1.0, 0.3333, 0.3288], ["Ga", 0.9997, 0.5038, 0.0009], ["Ga", 0.1683, 0.8323, 0.0089], ["Ga", 0.9991, 0.0002, 0.007], ["Ga", 0.1597, 0.3315, 0.9967], ["Ga", 0.337, 0.6673, 0.9998], ["Ga", 0.3323, 0.1613, 0.9979], ["Ga", 0.502, 0.4929, 0.9958], ["Ga", 0.6635, 0.8271, 0.9982], ["Ga", 0.5085, 0.0033, 0.0], ["Ga", 0.677, 0.3337, 0.9964], ["Ga", 0.8344, 0.6652, 0.9979], ["Ga", 0.8307, 0.1598, 0.0013], ["N", 0.17, 0.6663, 0.0147], ["N", 0.3368, 0.9994, 0.0136], ["N", 0.1678, 0.1682, 0.0123], ["N", 0.3338, 0.4955, 0.0109], ["N", 0.5023, 0.8336, 0.0134], ["N", 0.5019, 0.3275, 0.0108], ["N", 0.6655, 0.6611, 0.0118], ["N", 0.8299, 0.9919, 0.0144], ["N", 0.6692, 0.1681, 0.0138], ["N", 0.8328, 0.5022, 0.0134], ["N", 0.0007, 0.8331, 0.0141], ["N", 0.9981, 0.3327, 0.0131], ["Ga", 0.1673, 0.664, 0.0546], ["Ga", 0.3369, 0.0029, 0.054], ["Ga", 0.1693, 0.1699, 0.0532], ["Ga", 0.3343, 0.499, 0.0517], ["Ga", 0.5006, 0.8336, 0.0529], ["Ga", 0.5019, 0.334, 0.0514], ["Ga", 0.6655, 0.6652, 0.0519], ["Ga", 0.8302, 0.9986, 0.0542], ["Ga", 0.6671, 0.1682, 0.0532], ["Ga", 0.8319, 0.4995, 0.0528], ["Ga", 0.9973, 0.8313, 0.0549], ["Ga", 0.0002, 0.3332, 0.0528], ["N", 0.0, 0.5, 0.0665], ["N", 0.1667, 0.8333, 0.0665], ["N", 0.0, 0.0, 0.0665], ["N", 0.1667, 0.3333, 0.0665], ["N", 0.3333, 0.6667, 0.0665], ["N", 0.3333, 0.1667, 0.0665], ["N", 0.5, 0.5, 0.0665], ["N", 0.6667, 0.8333, 0.0665], ["N", 0.5, 0.0, 0.0665], ["N", 0.6667, 0.3333, 0.0665], ["N", 0.8333, 0.6667, 0.0665], ["N", 0.8333, 0.1667, 0.0665], ["Ga", 0.0, 0.5, 0.1067], ["Ga", 0.1667, 0.8333, 0.1067], ["Ga", 0.0, 0.0, 0.1067], ["Ga", 0.1667, 0.3333, 0.1067], ["Ga", 0.3333, 0.6667, 0.1067], ["Ga", 0.3333, 0.1667, 0.1067], ["Ga", 0.5, 0.5, 0.1067], ["Ga", 0.6667, 0.8333, 0.1067], ["Ga", 0.5, 0.0, 0.1067], ["Ga", 0.6667, 0.3333, 0.1067], ["Ga", 0.8333, 0.6667, 0.1067], ["Ga", 0.8333, 0.1667, 0.1067], ["N", 0.1667, 0.6667, 0.1198], ["N", 0.3333, 1.0, 0.1198], ["N", 0.1667, 0.1667, 0.1198], ["N", 0.3333, 0.5, 0.1198], ["N", 0.5, 0.8333, 0.1198], ["N", 0.5, 0.3333, 0.1198], ["N", 0.6667, 0.6667, 0.1198], ["N", 0.8333, 1.0, 0.1198], ["N", 0.6667, 0.1667, 0.1198], ["N", 0.8333, 0.5, 0.1198], ["N", 0.0, 0.8333, 0.1198], ["N", 1.0, 0.3333, 0.1198], ["Ga", 0.1667, 0.6667, 0.16], ["Ga", 0.3333, 1.0, 0.16], ["Ga", 0.1667, 0.1667, 0.16], ["Ga", 0.3333, 0.5, 0.16], ["Ga", 0.5, 0.8333, 0.16], ["Ga", 0.5, 0.3333, 0.16], ["Ga", 0.6667, 0.6667, 0.16], ["Ga", 0.8333, 1.0, 0.16], ["Ga", 0.6667, 0.1667, 0.16], ["Ga", 0.8333, 0.5, 0.16], ["Ga", 0.0, 0.8333, 0.16], ["Ga", 1.0, 0.3333, 0.16], ["N", 0.0, 0.5, 0.1732], ["N", 0.1667, 0.8333, 0.1732], ["N", 0.0, 0.0, 0.1732], ["N", 0.1667, 0.3333, 0.1732], ["N", 0.3333, 0.6667, 0.1732], ["N", 0.3333, 0.1667, 0.1732], ["N", 0.5, 0.5, 0.1732], ["N", 0.6667, 0.8333, 0.1732], ["N", 0.5, 0.0, 0.1732], ["N", 0.6667, 0.3333, 0.1732], ["N", 0.8333, 0.6667, 0.1732], ["N", 0.8333, 0.1667, 0.1732], ["Ga", 0.0, 0.5, 0.2134], ["Ga", 0.1667, 0.8333, 0.2134], ["Ga", 0.0, 0.0, 0.2134], ["Ga", 0.1667, 0.3333, 0.2134], ["Ga", 0.3333, 0.6667, 0.2134], ["Ga", 0.3333, 0.1667, 0.2134], ["Ga", 0.5, 0.5, 0.2134], ["Ga", 0.6667, 0.8333, 0.2134], ["Ga", 0.5, 0.0, 0.2134], ["Ga", 0.6667, 0.3333, 0.2134], ["Ga", 0.8333, 0.6667, 0.2134], ["Ga", 0.8333, 0.1667, 0.2134], ["N", 0.1667, 0.6667, 0.2265], ["N", 0.3333, 1.0, 0.2265], ["N", 0.1667, 0.1667, 0.2265], ["N", 0.3333, 0.5, 0.2265], ["N", 0.5, 0.8333, 0.2265], ["N", 0.5, 0.3333, 0.2265], ["N", 0.6667, 0.6667, 0.2265], ["N", 0.8333, 1.0, 0.2265], ["N", 0.6667, 0.1667, 0.2265], ["N", 0.8333, 0.5, 0.2265], ["N", 0.0, 0.8333, 0.2265], ["N", 1.0, 0.3333, 0.2265], ["H", 0.3333, 1.0, 0.2475], ["H", 0.1667, 0.1667, 0.2475], ["H", 0.3333, 0.5, 0.2475], ["H", 0.5, 0.8333, 0.2475], ["H", 0.6667, 0.6667, 0.2475], ["H", 0.6667, 0.1667, 0.2475], ["H", 0.8333, 0.5, 0.2475], ["H", 0.0, 0.8333, 0.2475], ["H", 1.0, 0.3333, 0.2475], ["Y", 0.0737, 0.0903, 0.7494], ["O", 0.6765, 0.9761, 0.7315], ["O", 0.0739, 0.2855, 0.8627], ["O", 0.4029, 0.6719, 0.6125], ["Ca", 0.6423, 0.2753, 0.6973], ["Ca", 0.1983, 0.6497, 0.8165], ["O", 0.3938, 0.0385, 0.8381], ["O", 0.5027, 0.478, 0.9576], ["Y", 0.9047, 0.8243, 0.8763], ["O", 0.0806, 0.4795, 0.6694], ["O", 0.7316, 0.8799, 0.8992], ["O", 0.4916, 0.0442, 0.6806], ["Y", 0.7903, 0.1745, 0.7603], ["O", 0.7771, 0.2166, 0.671], ["Ca", 0.5971, 0.5872, 0.8118], ["O", 0.4741, 0.6702, 0.7264], ["O", 0.0025, 0.144, 0.6603], ["O", 0.1599, 0.7697, 0.6136], ["O", 0.3485, 0.2391, 0.6118], ["Ca", 0.1563, 0.0451, 0.927], ["O", 0.9091, 0.3817, 0.7823], ["O", 0.255, 0.3192, 0.7539], ["O", 0.039, 0.7213, 0.794], ["O", 0.025, 0.5073, 0.843], ["Y", 0.1883, 0.9369, 0.8142], ["O", 0.1151, 0.0794, 0.8296], ["O", 0.033, 0.0446, 0.8903], ["Ca", 0.5486, 0.2612, 0.8254], ["O", 0.1665, 0.5947, 0.7363], ["Ca", 0.4573, 0.43, 0.7333], ["Y", 0.3287, 0.8516, 0.9435], ["O", 0.132, 0.3252, 0.9595], ["O", 0.3455, 0.9011, 0.7302], ["O", 0.7568, 0.0582, 0.8383], ["Y", 0.1311, 0.7747, 0.7509], ["O", 0.6954, 0.8771, 0.6668], ["Y", 0.1498, 0.498, 0.8764], ["Ca", 0.6913, 0.6793, 0.9356], ["O", 0.3506, 0.5433, 0.8955], ["O", 0.512, 0.0124, 0.9625], ["O", 0.8041, 0.1038, 0.6145], ["O", 0.4526, 0.8924, 0.9081], ["O", 0.1549, 0.3736, 0.6156], ["Y", 0.2334, 0.2811, 0.7995], ["Ca", 0.9081, 0.6193, 0.8327], ["Ca", 0.8444, 0.0899, 0.696], ["O", 0.7126, 0.4678, 0.8112], ["O", 0.0021, 0.1879, 0.7895], ["Ca", 0.3666, 0.6878, 0.7656], ["O", 0.0978, 0.8256, 0.8561], ["O", 0.821, 0.6479, 0.9027], ["O", 0.2954, 0.1298, 0.6634], ["O", 0.635, 0.5691, 0.7628], ["O", 0.3331, 0.1348, 0.8962], ["O", 0.0361, 0.4945, 0.9111], ["Ca", 0.3206, 0.5012, 0.9401], ["Y", 0.9685, 0.6358, 0.9298], ["Y", 0.8821, 0.9302, 0.6396], ["Y", 0.9417, 0.2957, 0.6413], ["Ca", 0.266, 0.5347, 0.6986], ["O", 0.368, 0.7224, 0.6697], ["Y", 0.2279, 0.2678, 0.6461], ["O", 0.8266, 0.1296, 0.9651], ["O", 0.3284, 0.6798, 0.9628], ["Y", 0.4884, 0.8676, 0.7048], ["O", 0.3653, 0.7747, 0.8508], ["O", 0.6837, 0.3907, 0.6157], ["Y", 0.8692, 0.0989, 0.8784], ["O", 0.9793, 0.4901, 0.616], ["O", 0.0566, 0.0209, 0.6118], ["Ca", 0.9017, 0.7447, 0.7006], ["Ca", 0.6117, 0.0111, 0.6455], ["O", 0.2558, 0.5027, 0.7966], ["Y", 0.6694, 0.9906, 0.935], ["Ca", 0.0997, 0.3987, 0.7611], ["Ca", 0.1873, 0.9528, 0.6348], ["O", 0.8054, 0.1793, 0.9105], ["O", 0.9296, 0.6302, 0.7342], ["Ca", 0.507, 0.7541, 0.8809], ["O", 0.9755, 0.8127, 0.658], ["O", 0.6571, 0.8238, 0.9612], ["Ca", 0.5046, 0.2691, 0.9383], ["O", 0.3299, 0.8525, 0.7893], ["O", 0.7938, 0.7576, 0.8378], ["Y", 0.8011, 0.4927, 0.7684], ["O", 0.9703, 0.2127, 0.7313], ["O", 0.3099, 0.1226, 0.9613], ["O", 0.7946, 0.5171, 0.6791], ["O", 0.2353, 0.077, 0.7785], ["Y", 0.6757, 0.7867, 0.7539], ["O", 0.7067, 0.3358, 0.9594], ["O", 0.3689, 0.4489, 0.6702], ["Y", 0.9345, 0.3285, 0.9433], ["Ca", 0.5008, 0.2201, 0.6379], ["Y", 0.2251, 0.2033, 0.8647], ["Ca", 0.9329, 0.2973, 0.8223], ["Y", 0.3061, 0.9232, 0.8768], ["O", 0.7925, 0.714, 0.6129], ["Ca", 0.9483, 0.4697, 0.7077], ["O", 0.3964, 0.3401, 0.8311], ["O", 0.4498, 0.2246, 0.7241], ["Y", 0.2105, 0.6202, 0.6356], ["Y", 0.8593, 0.5839, 0.6378], ["Y", 0.5261, 0.9421, 0.8174], ["O", 0.8694, 0.7057, 0.9618], ["Ca", 0.877, 0.9661, 0.8111], ["O", 0.1537, 0.8395, 0.9202], ["O", 0.0099, 0.5316, 0.9646], ["O", 0.0973, 0.9342, 0.7221], ["O", 0.583, 0.7991, 0.7921], ["Ca", 0.5151, 0.6561, 0.6514], ["O", 0.609, 0.1309, 0.7911], ["O", 0.4759, 0.0355, 0.615], ["Ca", 0.4322, 0.0799, 0.7619], ["O", 0.8856, 0.9148, 0.7658], ["O", 0.7554, 0.32, 0.736], ["Y", 0.3091, 0.045, 0.7017]]}, "definitions": "The barrier for holes is the channel's valence edge less the insulator's, and that for electrons is the insulator's conduction edge less the channel's. By our own rule, the glass's valence edge passes over one filled level for every 20 anions, which in oxides usually puts it 0.2 to 0.7 eV under the highest, and with nitrogen can put it further. Its conduction edge passes over up to as many empty levels that are spread over fewer than ten atoms.", "run_times": ["r²SCAN and HSE06 on the channel's crystal (4 atoms): 11 s on 16 vCPUs (Intel Xeon).", "melt, quench and vibrations of the glass with PET-MAD, 6 runs (108 atoms): 1,524 to 2,472 s each on 4 vCPUs (AMD EPYC).", "r²SCAN relaxation of the glass in the DFT code, 6 runs (108 atoms): 68 to 1,044 s each on 16 vCPUs (AMD EPYC, Intel Xeon).", "levels of the glass in the DFT code, once with HSE06 and twice with dielectric-dependent PBE0, 6 runs (108 atoms): 237 to 652 s each on 16 vCPUs (AMD EPYC, Intel Xeon).", "melt and quench of the insulator on the channel with PET-MAD, 10 runs (285 atoms): 1,079 to 2,873 s each on 16 vCPUs (AMD EPYC, Intel Xeon).", "r²SCAN relaxation of the stack in the DFT code, 10 runs (375 atoms): 447 to 1,017 s each on 16 vCPUs (AMD EPYC, Intel Xeon)."]}